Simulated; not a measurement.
{"formula": "Y2CrN4", "space_group": "P2_1/m", "property": "relaxed structure and formation energy", "method": {"name": "r²SCAN", "program": "dft", "known_error": "On compounds other than oxides and halides in our tests, it missed measured formation enthalpies by 0.06 eV per atom and volumes by 1.6% on average. Its competing phases and elements may have used any of our builds. Put on one zero, their energies agreed within 0.13 meV per atom in nine of ten, but about one magnetic run in fifty ended in another state."}, "notes": ["A learned potential took the relaxation's first steps, and DFT finished it. No distortion of lower symmetry was looked for, except any that an order of spins or orbitals brings, so the crystal may be unstable against one.", "The hull is built from a list of measured and predicted phases of these elements, in the same method. Most of those were relaxed by a learned potential and then loosely by DFT, which in a few left the potential's cell as it was.", "In our tests the cohesive energies of 22 transition metals missed by 0.4 eV per atom on average, and a compound carries its elements' errors in proportion.", "A label such as Y1 counts that element's sites, in the structure's order.", "Our list of phases has no other structure of this formula, so none was compared.", "The gap in r²SCAN is typically 20 to 30% too narrow, by our tests."], "caution": "Some of these results are doubtful; see the notes after them.", "values": {"formation_energy_eV_per_atom": -1.293, "energy_above_hull_meV_per_atom": 75, "cohesive_energy_eV_per_atom": 5.7, "band_gap_eV": 1.45, "gap_is_direct": false, "least_direct_gap_eV": 1.56, "density_g_per_cm3": 5.09, "volume_Å3_per_atom": 13.33, "magnetic_order": "none", "dimensions_of_bonding": 3, "is_polar": false, "nearest_neighbours_Å": {"Cr–N": 1.7, "Y–N": 2.33}, "neighbours": {"Y1": "9 N (6 at 2.33 to 2.58 and 3 at 2.94 to 3.22 Å), 4 Cr (1 at 2.89, 1 at 2.95 and 2 at 3.18 Å) and 4 Y (1 at 3.27, 1 at 3.38 and 2 at 3.43 Å)", "Y2": "8 N (6 at 2.37 to 2.56 and 2 at 2.88 Å), 3 Cr (1 at 3.10 and 2 at 3.16 Å) and 2 Y at 3.27 and 3.38 Å", "Cr": "4 N (1 at 1.70 and 3 at 1.73 Å) and 7 Y at 2.89 to 3.18 Å [CrN₄ tetrahedron, angles 101 to 112°]", "N1": "1 Cr at 1.73 Å and 4 Y (1 at 2.35, 1 at 2.37 and 2 at 2.88 Å)", "N2": "1 Cr at 1.70 Å and 4 Y (1 at 2.40, 1 at 2.52 and 2 at 2.94 Å)", "N3": "1 Cr at 1.73 Å and 4 Y at 2.33 to 2.58 Å"}, "lowest_mixture_of_other_formulas": [{"formula": "YN", "space_group": "Fm-3m", "share_of_atoms": 0.571, "formation_energy_eV_per_atom": -1.959, "structure_is_from": "the Materials Project"}, {"formula": "CrN", "space_group": "Fm-3m", "share_of_atoms": 0.286, "formation_energy_eV_per_atom": -0.862, "structure_is_from": "the Materials Project"}, {"formula": "N2", "space_group": "Pa-3", "share_of_atoms": 0.143, "formation_energy_eV_per_atom": -0.016, "structure_is_from": "the Materials Project"}], "energy_above_that_mixture_meV_per_atom": 75}, "structure": {"cell": {"a": 5.474, "b": 5.429, "c": 6.606, "beta": 108.14}, "sites": [["Y", "2e", 0.2003, 0.25, 0.0369], ["Y", "2e", 0.273, 0.25, 0.5641], ["Cr", "2e", 0.7557, 0.25, 0.1989], ["N", "2e", 0.5513, 0.25, 0.3521], ["N", "2e", 0.586, 0.25, 0.936], ["N", "4f", 0.0323, 0.5055, 0.7427]], "relaxed_in": "r²SCAN", "before_relaxation": {"source": "a calculated one from the Alexandria database", "space_group": "P2_1/m", "cell": {"a": 5.516, "b": 5.481, "c": 6.638, "beta": 108.02}, "sites": [["Y", "2e", 0.1989, 0.25, 0.0366], ["Y", "2e", 0.2695, 0.25, 0.5634], ["Cr", "2e", 0.7534, 0.25, 0.1981], ["N", "2e", 0.5494, 0.25, 0.3527], ["N", "2e", 0.5826, 0.25, 0.9342], ["N", "4f", 0.0323, 0.5053, 0.7432]]}}, "notes_on_the_results": {"notes": ["In a separate calculation of its elastic constants at 0 K, a strain lowered the structure's energy, so it came out mechanically unstable. These values are for it undistorted.", "Through its 9 N, Y1 shares faces with 4 Y and 1 Cr, edges with 4 Y and 3 Cr, and corners with 9 Y. Through its 8 N, Y2 shares faces with 2 Y, edges with 6 Y and 3 Cr, and corners with 7 Y and 2 Cr. Through its 4 N, Cr shares a face with 1 Y, edges with 6 Y, and corners with 2 Y.", "The formation energy is relative to hcp Y (ferromagnetic in r²SCAN, unlike the real metal; the moments lower that metal by about 40 meV per Y atom), antiferromagnetic bcc Cr and N₂ molecules.", "No moments survive from a start with parallel spins.", "The band gap is indirect, from a point near k = (0.52, 0, −0.19) to Γ. The least direct gap lies at a point near k = (0.15, 0, −0.02). Here k is in the reciprocal axes of the conventional cell."]}, "run_times": {"relaxation_and_ground_state": ["The learned potential PET-OMat, first guess at the structure, which DFT may not use (14 atoms): 11 s on 4 vCPUs (AMD EPYC).", "r²SCAN single point, 2 runs (14 atoms): 17 s (60 k-points, spin-polarised) and 20 s (210 k-points) on 4 vCPUs (AMD EPYC).", "r²SCAN relaxation (14 atoms, 60 k-points, 6 steps): 7 s on 16 vCPUs (AMD EPYC).", "r²SCAN single point with band energies (14 atoms, 60 k-points, bands at 127 k-points): 10 s on 16 vCPUs (AMD EPYC).", "r²SCAN single point with band energies (14 atoms, 60 k-points, bands at 33 k-points): 17 s on 4 vCPUs (AMD EPYC).", "Together these used 8.9 vCPU-minutes."]}}